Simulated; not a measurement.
{"formula": "Hf(BH4)4", "space_group": "P-43m", "property": "Bader charges", "method": {"name": "r²SCAN+rVV10, with Bader's analysis of the density", "program": "our DFT code", "known_error": "In our tests on over 100 crystals, our DFT code's and VASP's mean charges of an element differed by 0.01 e in the median, and by about 0.3 e at most, in perchlorates, where our DFT code's match a calculation with all the electrons."}, "notes": ["A Bader charge is not an oxidation state: in a salt it's usually smaller, and in an alloy it also counts how the atoms share the space.", "Our own script averages the atoms' charges, and gives any maximum of the density on a bond between two like atoms of a non-metal or metalloid to those atoms.", "The values leave out spin–orbit coupling.", "The remaining notes are on the crystal's structure and ground state.", "In a crystal of molecules, the gap in r²SCAN+rVV10 was typically 35 to 45% narrower than by G₀W₀ in our tests."], "values": {"mean_charges_e": {"Hf": 2.33, "B": 1.75, "H": -0.58}, "mean_basin_volumes_Å3": {"Hf": 11.0, "B": 4.0, "H": 10.1}}, "structure": {"cell": {"a": 5.74}, "sites": [["Hf", "1a", 0, 0, 0], ["B", "4e", 0.2293, 0.2293, 0.2293], ["H", "4e", 0.3485, 0.3485, 0.3485], ["H", "12i", 0.2606, 0.2606, 0.0171]], "relaxed_in": "r²SCAN+rVV10", "starting_structure": "a calculated one from the Materials Project"}, "ground_state": {"method": "r²SCAN+rVV10", "program": "our DFT code", "energy_above_hull_meV_per_atom": 0, "magnetic_order": "none"}, "run_times": {"this_property": ["Our DFT code, r²SCAN+rVV10 single point with Bader charges (21 atoms, 256 k-points): 16 s on 4 vCPUs (AMD EPYC)."]}}